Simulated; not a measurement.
{"formula": "Ti4NiSi", "space_group": "P4/mcc", "property": "electric field gradients and quadrupole couplings", "method": {"name": "r²SCAN", "program": "our DFT code", "known_error": "In our tests on 74 crystals, none a known magnet or with a U, 83 quadrupole couplings lay typically 10% from the measured ones, but small ones can be far off, and in four salts with nearly degenerate d orbitals Fe's Mössbauer splittings were mostly 1.6 to 3 times too large."}, "notes": ["The gradients are for atoms at rest. Vzz is the tensor's principal value of largest size. A coupling is the size of eQVzz/h, for the isotope's tabulated quadrupole moment Q (Stone, IAEA, INDC(NDS)-0833, 2021).", "The gradient at Ni is less sure than the known error says. In our repeats of gradients over 0.3 × 10²¹ V/m² that passed our other checks, our DFT code's and VASP's sizes differed by over a quarter at 17 of 48 sites of Ni and 12 of 44 of Ir, against 4% of all others.", "The gradients are those of the magnetic state, whose order, uneven filling of the orbitals or slight distortion can give a site a gradient or an asymmetry that the structure's symmetry forbids. Where it makes a site's atoms differ, the largest is given. An NQR line leaves out the hyperfine field of that order, which would split it."], "caution": "Some of these results are doubtful; see the notes after them.", "structure": {"cell": {"a": 6.095, "c": 4.926}, "sites": [["Ti", "8m", 0.155, 0.3379, 0], ["Ni", "2a", 0, 0, 0.25], ["Si", "2c", 0.5, 0.5, 0.25]], "relaxed_in": "r²SCAN", "starting_structure": "a calculated one from the Alexandria database"}, "values": {"sites": {"Ti": {"Vzz_1e21_V_per_m2": 1.26, "asymmetry": 0.48, "Vzz_axis": "at right angles to c (towards a neighbouring Ti)", "isotope": "49Ti", "quadrupole_coupling_size_MHz": 7.53, "highest_NQR_line_MHz": 1.58}, "Ni": {"Vzz_1e21_V_per_m2": -0.99, "asymmetry": 0.0, "isotope": "61Ni", "quadrupole_coupling_size_MHz": 3.89, "highest_NQR_line_MHz": 1.94}, "Si": {"Vzz_1e21_V_per_m2": 3.78, "asymmetry": 0.0}}}, "ground_state": {"method": "r²SCAN", "program": "our DFT code", "energy_above_hull_meV_per_atom": 32, "magnetic_order": "antiferromagnetic"}, "notes_on_the_results": {"notes": ["At Ni and Si, a coarser mesh of k-points may change the gradient by up to a quarter, or by 0.04 × 10²¹ V/m² where it is small.", "The remaining notes are on the crystal's structure and ground state.", "DFT often gives a metal weak moments that the real one lacks, so this one's may not be real."]}, "run_times": {"this_property": ["Our DFT code, r²SCAN single point with electric field gradients, 2 runs (12 atoms, spin-polarised): 37 s (448 k-points) and 69 s (1,008 k-points) on 16 vCPUs (AMD EPYC)."]}}